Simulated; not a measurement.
{"formula": "RbBiBe2F8", "space_group": "R32", "property": "band gap", "method": {"name": "HSE06, without phonons or spin–orbit coupling, but for the values that name the coupling", "program": "dft", "known_error": "In our tests on 56 compounds of Tl, Pb or Bi, HSE06 without spin–orbit coupling missed the measured gap by 0.5 eV on average, and was usually too wide."}, "notes": ["The change that spin–orbit coupling makes to the gap is from HSE06 made self-consistent with it.", "In our tests on 16 gaps under 4 eV, HSE06 with the coupling was 0.2 eV narrower than measured on average, and it can be 1 eV narrower in an ionic crystal.", "Coordinates of k are in the reciprocal axes of the conventional cell."], "values": {"band_gap_eV": 7.05, "gap_type": "direct", "valence_top_at": "zone-boundary point k = (0.5, 0, 0.5)", "conduction_bottom_at": "zone-boundary point k = (0.5, 0, 0.5)", "least_direct_gap_eV": 7.05, "band_gap_with_spin_orbit_eV": 5.97, "least_direct_gap_with_spin_orbit_eV": 5.97}, "structure": {"cell": {"a": 4.959, "c": 25.081}, "sites": [["Rb", "3a", 0, 0, 0], ["Bi", "3b", 0, 0, 0.5], ["Be", "6c", 0, 0, 0.2478], ["F", "6c", 0, 0, 0.3065], ["F", "18f", -0.0064, 0.2901, 0.2232]], "relaxed_in": "r²SCAN", "starting_structure": "a calculated one from the Alexandria database"}, "ground_state": {"method": "r²SCAN", "program": "dft", "energy_above_hull_meV_per_atom": 57, "band_gap_eV": 5.95, "band_gap_with_spin_orbit_eV": 4.89, "magnetic_order": "none"}, "run_times": {"this_property": ["HSE06 single point (12 atoms, 32 k-points): 18 s on 16 vCPUs (Intel Xeon).", "HSE06 single point with band energies (12 atoms, 25 k-points, bands at 2 k-points): 22 s on 16 vCPUs (Intel Xeon).", "HSE06+SOC single point with band energies (12 atoms, 25 k-points, bands at 2 k-points): 2.4 min on 16 vCPUs (Intel Xeon).", "Together these used 49 vCPU-minutes."]}}